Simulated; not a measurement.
{"material": "amorphous Be₂Ga₂O₅ on 4H-SiC", "family": "amorphous insulators on GaN and silicon carbide", "design": {"channel": "4H-SiC", "host": "Be", "guest": "Ga", "share": 0.5, "nitrogen": 0}, "what": "one periodic stack of amorphous Be₂Ga₂O₅ and 4H-SiC(0001), with two interfaces", "formula": "Be28Ga28C120H24O82Si120", "method": "Quenched from the melt with the learned potential PET-MAD, and partly relaxed in r²SCAN with the channel's inner planes held. The barriers use this stack's line-up, HSE06 edges for the channel, and dielectric-dependent PBE0 edges for the vibrating glass. The channel is two mirrored halves, whose backs are capped with hydrogen and face each other across a gap.", "check_against_measurements": {"summary": "Barriers for holes were compared with 18 photoemission values from three groups, mostly of simple oxides on GaN. A change of insulator within one group's values was 0.63 eV off, against 1.03 eV for predicting no change, but among the metal oxides alone it was hardly better than predicting no change. Barriers for electrons failed the same check (1.6 eV off, no better than no change), and oxynitrides, the interface's own dipole and the other properties are unchecked.", "properties": {"barrier for holes": {"bar": "missed, with an error in a change of 0.63 eV, where 0.5 was allowed and predicting no change gives 1.03", "least_change_taken_as_resolved": "0.65 eV"}}, "failed": {"barrier for electrons": "an error in a change of 1.63 eV, against a bar of 0.50 and 1.60 for predicting no change"}}, "known_limit": "Against 12 measured cases on GaN and SiC, ten of this method's conduction edges were within about 0.8 eV, as often high as low. MgO's was about 3 eV too low, and that of an oxide of Al and Ti 1.5 eV too high. So a change in the barrier for electrons between insulators was no better than predicting none.", "caveats": ["By our own rule, a cell is partly crystallised if its cations' strongest Bragg peak is over half a perfect crystal's. Glassy ones have 0.15 to 0.4 of it, and some lie between.", "The hybrid's gaps of these glasses can miss those of real films by about 2 eV either way. Silica's is 9.9 eV against a measured 8.9 (Afanas'ev and Stesmans, 2000), and MgO's barriers on GaN are 2.3 eV for holes and 0.1 for electrons, against a measured 1.2 and 2.8 (Supardan and colleagues, 2019)."], "quench_ps": 14.1, "partly_crystallised": false, "strongest_bragg_peak_of_the_cations": 0.175, "barriers_ev": {"electrons": 0.067, "holes": 2.754}, "r2scan_gap_at_one_k_point_ev": 2.164, "largest_force_left_ev_angstrom": 0.053, "structure_from_learned_potential": {"lattice_angstrom": [[9.228, 5.328, 0.0], [-9.228, 5.328, 0.0], [0.0, 0.0, 45.473]], "sites_fractional": [["Si", 1.0, 0.5037, 0.6044], ["Si", 0.1575, 0.8322, 0.6054], ["Si", 0.9972, 0.9995, 0.6015], ["Si", 0.1669, 0.3361, 0.6026], ["Si", 0.3363, 0.6724, 0.6038], ["Si", 0.3363, 0.1773, 0.6037], ["Si", 0.5016, 0.5102, 0.6003], ["Si", 0.668, 0.8389, 0.6009], ["Si", 0.502, 0.0017, 0.6023], ["Si", 0.6656, 0.3329, 0.6012], ["Si", 0.8277, 0.6677, 0.6026], ["Si", 0.8355, 0.1675, 0.6008], ["C", 0.1674, 0.6712, 0.5907], ["C", 0.3312, 0.0028, 0.5922], ["C", 0.1669, 0.1677, 0.5892], ["C", 0.3316, 0.5046, 0.5883], ["C", 0.4995, 0.836, 0.5881], ["C", 0.5016, 0.3389, 0.5883], ["C", 0.6674, 0.6728, 0.5874], ["C", 0.835, 0.0027, 0.5871], ["C", 0.667, 0.1677, 0.5881], ["C", 0.8322, 0.5009, 0.5894], ["C", 0.9975, 0.8331, 0.5886], ["C", 0.0004, 0.3372, 0.5893], ["Si", 0.1668, 0.6677, 0.5482], ["Si", 0.3322, 0.0001, 0.5484], ["Si", 0.167, 0.1668, 0.5475], ["Si", 0.3327, 0.5012, 0.5472], ["Si", 0.4995, 0.8333, 0.547], ["Si", 0.5001, 0.3341, 0.547], ["Si", 0.6671, 0.6678, 0.5466], ["Si", 0.8337, 0.0003, 0.5464], ["Si", 0.6667, 0.1666, 0.5468], ["Si", 0.8333, 0.5001, 0.5476], ["Si", 0.9997, 0.833, 0.5473], ["Si", 0.0003, 0.3345, 0.5475], ["C", 0.1667, 0.5, 0.5336], ["C", 0.3333, 0.8333, 0.5336], ["C", 0.1667, 1.0, 0.5336], ["C", 0.3333, 0.3333, 0.5336], ["C", 0.5, 0.6667, 0.5336], ["C", 0.5, 0.1667, 0.5336], ["C", 0.6667, 0.5, 0.5336], ["C", 0.8333, 0.8333, 0.5336], ["C", 0.6667, 1.0, 0.5336], ["C", 0.8333, 0.3333, 0.5336], ["C", 0.0, 0.6667, 0.5336], ["C", 0.0, 0.1667, 0.5336], ["Si", 0.1667, 0.5, 0.4919], ["Si", 0.3333, 0.8333, 0.4919], ["Si", 0.1667, 1.0, 0.4919], ["Si", 0.3333, 0.3333, 0.4919], ["Si", 0.5, 0.6667, 0.4919], ["Si", 0.5, 0.1667, 0.4919], ["Si", 0.6667, 0.5, 0.4919], ["Si", 0.8333, 0.8333, 0.4919], ["Si", 0.6667, 1.0, 0.4919], ["Si", 0.8333, 0.3333, 0.4919], ["Si", 0.0, 0.6667, 0.4919], ["Si", 0.0, 0.1667, 0.4919], ["C", 0.1667, 0.6667, 0.478], ["C", 0.3333, 0.0, 0.478], ["C", 0.1667, 0.1667, 0.478], ["C", 0.3333, 0.5, 0.478], ["C", 0.5, 0.8333, 0.478], ["C", 0.5, 0.3333, 0.478], ["C", 0.6667, 0.6667, 0.478], ["C", 0.8333, 0.0, 0.478], ["C", 0.6667, 0.1667, 0.478], ["C", 0.8333, 0.5, 0.478], ["C", 0.0, 0.8333, 0.478], ["C", 0.0, 0.3333, 0.478], ["Si", 0.1667, 0.6667, 0.4365], ["Si", 0.3333, 0.0, 0.4365], ["Si", 0.1667, 0.1667, 0.4365], ["Si", 0.3333, 0.5, 0.4365], ["Si", 0.5, 0.8333, 0.4365], ["Si", 0.5, 0.3333, 0.4365], ["Si", 0.6667, 0.6667, 0.4365], ["Si", 0.8333, 0.0, 0.4365], ["Si", 0.6667, 0.1667, 0.4365], ["Si", 0.8333, 0.5, 0.4365], ["Si", 0.0, 0.8333, 0.4365], ["Si", 0.0, 0.3333, 0.4365], ["C", 1.0, 0.5, 0.4228], ["C", 0.1667, 0.8333, 0.4228], ["C", 0.0, 0.0, 0.4228], ["C", 0.1667, 0.3333, 0.4228], ["C", 0.3333, 0.6667, 0.4228], ["C", 0.3333, 0.1667, 0.4228], ["C", 0.5, 0.5, 0.4228], ["C", 0.6667, 0.8333, 0.4228], ["C", 0.5, 1.0, 0.4228], ["C", 0.6667, 0.3333, 0.4228], ["C", 0.8333, 0.6667, 0.4228], ["C", 0.8333, 0.1667, 0.4228], ["Si", 1.0, 0.5, 0.3812], ["Si", 0.1667, 0.8333, 0.3812], ["Si", 0.0, 0.0, 0.3812], ["Si", 0.1667, 0.3333, 0.3812], ["Si", 0.3333, 0.6667, 0.3812], ["Si", 0.3333, 0.1667, 0.3812], ["Si", 0.5, 0.5, 0.3812], ["Si", 0.6667, 0.8333, 0.3812], ["Si", 0.5, 1.0, 0.3812], ["Si", 0.6667, 0.3333, 0.3812], ["Si", 0.8333, 0.6667, 0.3812], ["Si", 0.8333, 0.1667, 0.3812], ["C", 0.1667, 0.6667, 0.3673], ["C", 0.3333, 0.0, 0.3673], ["C", 0.1667, 0.1667, 0.3673], ["C", 0.3333, 0.5, 0.3673], ["C", 0.5, 0.8333, 0.3673], ["C", 0.5, 0.3333, 0.3673], ["C", 0.6667, 0.6667, 0.3673], ["C", 0.8333, 0.0, 0.3673], ["C", 0.6667, 0.1667, 0.3673], ["C", 0.8333, 0.5, 0.3673], ["C", 0.0, 0.8333, 0.3673], ["C", 0.0, 0.3333, 0.3673], ["H", 0.1667, 0.6667, 0.3438], ["H", 0.3333, 0.0, 0.3438], ["H", 0.1667, 0.1667, 0.3438], ["H", 0.3333, 0.5, 0.3438], ["H", 0.5, 0.8333, 0.3438], ["H", 0.5, 0.3333, 0.3438], ["H", 0.6667, 0.6667, 0.3438], ["H", 0.8333, 0.0, 0.3438], ["H", 0.6667, 0.1667, 0.3438], ["H", 0.8333, 0.5, 0.3438], ["H", 0.0, 0.8333, 0.3438], ["H", 0.0, 0.3333, 0.3438], ["Si", 0.0005, 0.501, 0.0003], ["Si", 0.1739, 0.8335, 0.9989], ["Si", 0.0047, 0.0017, 0.9974], ["Si", 0.1681, 0.3341, 0.0013], ["Si", 0.3336, 0.6653, 0.9991], ["Si", 0.3343, 0.1669, 0.0012], ["Si", 0.5053, 0.5055, 0.9984], ["Si", 0.6697, 0.8324, 0.0005], ["Si", 0.4984, 0.9993, 0.0016], ["Si", 0.6689, 0.3325, 0.9999], ["Si", 0.834, 0.6662, 0.0005], ["Si", 0.8219, 0.1569, 0.997], ["C", 0.1678, 0.6658, 0.014], ["C", 0.3335, 0.0002, 0.0147], ["C", 0.1669, 0.1662, 0.0144], ["C", 0.3357, 0.5006, 0.0136], ["C", 0.5015, 0.8326, 0.0134], ["C", 0.5022, 0.3355, 0.0128], ["C", 0.6701, 0.6684, 0.0146], ["C", 0.8367, 0.0008, 0.0123], ["C", 0.6663, 0.1654, 0.0144], ["C", 0.834, 0.5002, 0.014], ["C", 0.0039, 0.8343, 0.0119], ["C", 0.9947, 0.3288, 0.0117], ["Si", 0.1669, 0.6667, 0.0552], ["Si", 0.3331, 0.9999, 0.0557], ["Si", 0.1663, 0.1661, 0.0555], ["Si", 0.3342, 0.5003, 0.0551], ["Si", 0.5001, 0.8329, 0.0552], ["Si", 0.5004, 0.334, 0.0549], ["Si", 0.6671, 0.6669, 0.0556], ["Si", 0.8345, 0.0008, 0.0546], ["Si", 0.6671, 0.1666, 0.0555], ["Si", 0.8333, 0.5001, 0.0554], ["Si", 0.0009, 0.834, 0.0545], ["Si", 0.9982, 0.3318, 0.0546], ["C", 0.1667, 0.5, 0.0691], ["C", 0.3333, 0.8333, 0.0691], ["C", 0.1667, 1.0, 0.0691], ["C", 0.3333, 0.3333, 0.0691], ["C", 0.5, 0.6667, 0.0691], ["C", 0.5, 0.1667, 0.0691], ["C", 0.6667, 0.5, 0.0691], ["C", 0.8333, 0.8333, 0.0691], ["C", 0.6667, 1.0, 0.0691], ["C", 0.8333, 0.3333, 0.0691], ["C", 0.0, 0.6667, 0.0691], ["C", 0.0, 0.1667, 0.0691], ["Si", 0.1667, 0.5, 0.1107], ["Si", 0.3333, 0.8333, 0.1107], ["Si", 0.1667, 1.0, 0.1107], ["Si", 0.3333, 0.3333, 0.1107], ["Si", 0.5, 0.6667, 0.1107], ["Si", 0.5, 0.1667, 0.1107], ["Si", 0.6667, 0.5, 0.1107], ["Si", 0.8333, 0.8333, 0.1107], ["Si", 0.6667, 1.0, 0.1107], ["Si", 0.8333, 0.3333, 0.1107], ["Si", 0.0, 0.6667, 0.1107], ["Si", 0.0, 0.1667, 0.1107], ["C", 0.1667, 0.6667, 0.1246], ["C", 0.3333, 0.0, 0.1246], ["C", 0.1667, 0.1667, 0.1246], ["C", 0.3333, 0.5, 0.1246], ["C", 0.5, 0.8333, 0.1246], ["C", 0.5, 0.3333, 0.1246], ["C", 0.6667, 0.6667, 0.1246], ["C", 0.8333, 0.0, 0.1246], ["C", 0.6667, 0.1667, 0.1246], ["C", 0.8333, 0.5, 0.1246], ["C", 0.0, 0.8333, 0.1246], ["C", 0.0, 0.3333, 0.1246], ["Si", 0.1667, 0.6667, 0.1661], ["Si", 0.3333, 0.0, 0.1661], ["Si", 0.1667, 0.1667, 0.1661], ["Si", 0.3333, 0.5, 0.1661], ["Si", 0.5, 0.8333, 0.1661], ["Si", 0.5, 0.3333, 0.1661], ["Si", 0.6667, 0.6667, 0.1661], ["Si", 0.8333, 0.0, 0.1661], ["Si", 0.6667, 0.1667, 0.1661], ["Si", 0.8333, 0.5, 0.1661], ["Si", 0.0, 0.8333, 0.1661], ["Si", 0.0, 0.3333, 0.1661], ["C", 1.0, 0.5, 0.1798], ["C", 0.1667, 0.8333, 0.1798], ["C", 0.0, 0.0, 0.1798], ["C", 0.1667, 0.3333, 0.1798], ["C", 0.3333, 0.6667, 0.1798], ["C", 0.3333, 0.1667, 0.1798], ["C", 0.5, 0.5, 0.1798], ["C", 0.6667, 0.8333, 0.1798], ["C", 0.5, 1.0, 0.1798], ["C", 0.6667, 0.3333, 0.1798], ["C", 0.8333, 0.6667, 0.1798], ["C", 0.8333, 0.1667, 0.1798], ["Si", 1.0, 0.5, 0.2215], ["Si", 0.1667, 0.8333, 0.2215], ["Si", 0.0, 0.0, 0.2215], ["Si", 0.1667, 0.3333, 0.2215], ["Si", 0.3333, 0.6667, 0.2215], ["Si", 0.3333, 0.1667, 0.2215], ["Si", 0.5, 0.5, 0.2215], ["Si", 0.6667, 0.8333, 0.2215], ["Si", 0.5, 1.0, 0.2215], ["Si", 0.6667, 0.3333, 0.2215], ["Si", 0.8333, 0.6667, 0.2215], ["Si", 0.8333, 0.1667, 0.2215], ["C", 0.1667, 0.6667, 0.2354], ["C", 0.3333, 0.0, 0.2354], ["C", 0.1667, 0.1667, 0.2354], ["C", 0.3333, 0.5, 0.2354], ["C", 0.5, 0.8333, 0.2354], ["C", 0.5, 0.3333, 0.2354], ["C", 0.6667, 0.6667, 0.2354], ["C", 0.8333, 0.0, 0.2354], ["C", 0.6667, 0.1667, 0.2354], ["C", 0.8333, 0.5, 0.2354], ["C", 0.0, 0.8333, 0.2354], ["C", 0.0, 0.3333, 0.2354], ["H", 0.1667, 0.6667, 0.2589], ["H", 0.3333, 0.0, 0.2589], ["H", 0.1667, 0.1667, 0.2589], ["H", 0.3333, 0.5, 0.2589], ["H", 0.5, 0.8333, 0.2589], ["H", 0.5, 0.3333, 0.2589], ["H", 0.6667, 0.6667, 0.2589], ["H", 0.8333, 0.0, 0.2589], ["H", 0.6667, 0.1667, 0.2589], ["H", 0.8333, 0.5, 0.2589], ["H", 0.0, 0.8333, 0.2589], ["H", 0.0, 0.3333, 0.2589], ["Ga", 0.404, 0.3972, 0.8048], ["Be", 0.2014, 0.6363, 0.7314], ["O", 0.1693, 0.478, 0.9175], ["Be", 0.3077, 0.2547, 0.9021], ["Be", 0.833, 0.9927, 0.6506], ["O", 0.8304, 0.9561, 0.7783], ["O", 0.4648, 0.3603, 0.9119], ["O", 0.1026, 0.3392, 0.8606], ["O", 0.1637, 0.7131, 0.7574], ["Ga", 0.4675, 0.9628, 0.8207], ["O", 0.3292, 0.663, 0.9637], ["Ga", 0.3363, 0.6572, 0.6832], ["O", 0.7695, 0.119, 0.9608], ["O", 0.0943, 0.9649, 0.7933], ["O", 0.2823, 0.2406, 0.8691], ["Be", 0.5221, 0.3457, 0.7091], ["Ga", 0.1516, 0.8182, 0.8913], ["O", 0.7291, 0.1929, 0.6947], ["Ga", 0.8196, 0.5352, 0.875], ["Ga", 0.3378, 0.128, 0.8479], ["Ga", 0.0202, 0.4249, 0.8346], ["Ga", 0.2004, 0.0973, 0.716], ["O", 0.8184, 0.0041, 0.6837], ["O", 0.9688, 0.7209, 0.8689], ["O", 0.9344, 0.9453, 0.8959], ["O", 0.8198, 0.658, 0.9639], ["O", 0.8167, 0.6672, 0.6377], ["O", 0.8439, 0.2056, 0.7566], ["O", 0.8727, 0.214, 0.8243], ["Ga", 0.988, 0.9023, 0.8575], ["Be", 0.7097, 0.8546, 0.7573], ["O", 0.6085, 0.4713, 0.8015], ["O", 0.6157, 0.694, 0.7655], ["Ga", 0.1914, 0.6522, 0.9387], ["Ga", 0.9041, 0.8448, 0.7932], ["Ga", 0.5502, 0.5462, 0.8982], ["O", 0.154, 0.4584, 0.7398], ["Ga", 0.6816, 0.1635, 0.6572], ["Be", 0.5243, 0.8521, 0.6507], ["O", 0.8551, 0.5811, 0.6877], ["Ga", 0.8767, 0.5474, 0.9409], ["O", 0.4124, 0.186, 0.7083], ["O", 0.3168, 0.1573, 0.9648], ["O", 0.1662, 0.2084, 0.9204], ["Be", 0.5822, 0.3165, 0.9191], ["O", 0.498, 0.0131, 0.9656], ["O", 0.5412, 0.4099, 0.6776], ["O", 0.1081, 0.2307, 0.786], ["Ga", 0.7131, 0.2365, 0.8284], ["O", 0.1046, 0.9705, 0.6885], ["O", 0.1977, 0.9419, 0.8567], ["Ga", 0.2321, 0.5112, 0.8792], ["O", 0.1224, 0.826, 0.6419], ["O", 0.1729, 0.3195, 0.9656], ["O", 0.476, 0.8327, 0.8466], ["O", 0.0012, 0.5105, 0.6397], ["Ga", 0.9556, 0.3552, 0.7314], ["O", 0.8282, 0.148, 0.6369], ["O", 0.6808, 0.8309, 0.964], ["Be", 0.498, 0.8679, 0.7199], ["O", 0.8986, 0.4853, 0.7382], ["Ga", 0.6521, 0.0745, 0.7545], ["O", 0.5233, 0.0005, 0.6389], ["Be", 0.1389, 0.1212, 0.8063], ["Be", 0.6915, 0.9604, 0.9451], ["Be", 0.5132, 0.2952, 0.6542], ["O", 0.978, 0.9876, 0.6377], ["O", 0.748, 0.4435, 0.9113], ["O", 0.3194, 0.808, 0.9062], ["Be", 0.7725, 0.8577, 0.9063], ["O", 0.3597, 0.2153, 0.64], ["Be", 0.0657, 0.0209, 0.9189], ["O", 0.7002, 0.6975, 0.917], ["O", 0.3148, 0.2047, 0.8122], ["O", 0.9895, 0.4723, 0.7979], ["O", 0.2579, 0.025, 0.7473], ["O", 0.6474, 0.5327, 0.8647], ["Ga", 0.6662, 0.5521, 0.7641], ["O", 0.5197, 0.1357, 0.8431], ["Be", 0.0703, 0.9366, 0.6576], ["O", 0.1932, 0.9839, 0.9149], ["O", 0.1772, 0.3371, 0.6378], ["Ga", 0.6422, 0.6184, 0.8305], ["Be", 0.1299, 0.2133, 0.8573], ["Ga", 0.0301, 0.6433, 0.6683], ["Be", 0.6721, 0.6745, 0.9515], ["Be", 0.1972, 0.328, 0.7577], ["O", 0.3769, 0.7064, 0.7306], ["O", 0.6461, 0.3026, 0.6381], ["O", 0.1684, 0.6556, 0.6952], ["O", 0.1853, 0.2495, 0.7274], ["O", 0.6743, 0.7158, 0.6966], ["O", 0.6727, 0.8606, 0.6368], ["Ga", 0.7034, 0.6093, 0.671], ["Be", 0.6953, 0.8662, 0.6985], ["O", 0.3132, 0.9165, 0.7966], ["O", 0.2034, 0.839, 0.9633], ["O", 0.5085, 0.8385, 0.6852], ["O", 0.0433, 0.6556, 0.9172], ["O", 0.0021, 0.2944, 0.6979], ["Ga", 0.4163, 0.6281, 0.763], ["Be", 0.1599, 0.3481, 0.933], ["O", 0.3624, 0.4364, 0.7679], ["O", 0.6218, 0.0833, 0.7953], ["O", 0.2081, 0.5989, 0.8459], ["O", 0.6443, 0.4493, 0.7308], ["Be", 0.2774, 0.7738, 0.7819], ["Be", 0.8012, 0.5062, 0.7171], ["Be", 0.2252, 0.9712, 0.7785], ["O", 0.6612, 0.9198, 0.9103], ["O", 0.0028, 0.5133, 0.9641], ["Be", 0.3678, 0.668, 0.8286], ["O", 0.3053, 0.4731, 0.689], ["O", 0.6827, 0.324, 0.9642], ["O", 0.367, 0.7085, 0.7938], ["Be", 0.8573, 0.1575, 0.6923], ["O", 0.5293, 0.1534, 0.9226], ["O", 0.6596, 0.9162, 0.7333], ["Be", 0.1658, 0.3639, 0.7089], ["Ga", 0.3441, 0.0157, 0.9413], ["Ga", 0.9135, 0.1539, 0.7899], ["O", 0.3677, 0.703, 0.6398], ["Ga", 0.3473, 0.3959, 0.6573], ["Be", 0.3971, 0.0709, 0.7305], ["Ga", 0.4847, 0.8218, 0.8891], ["O", 0.5324, 0.5363, 0.9636], ["O", 0.4454, 0.5622, 0.8274], ["O", 0.4862, 0.9998, 0.7343], ["O", 0.0289, 0.0249, 0.9612], ["Be", 0.6279, 0.1634, 0.9506], ["Ga", 0.9829, 0.5924, 0.7721], ["O", 0.8159, 0.7899, 0.8296], ["O", 0.8367, 0.4061, 0.8502], ["Be", 0.179, 0.1756, 0.9552], ["O", 0.4326, 0.6207, 0.8874], ["O", 0.5057, 0.5278, 0.6358], ["O", 0.046, 0.079, 0.8376], ["O", 0.8648, 0.6772, 0.7726]]}, "structure_after_r2scan": {"lattice_angstrom": [[9.228, 5.328, 0.0], [-9.228, 5.328, 0.0], [0.0, 0.0, 45.473]], "sites_fractional": [["Si", 0.9993, 0.5014, 0.6045], ["Si", 0.1569, 0.83, 0.6056], ["Si", 0.9966, 0.9976, 0.6019], ["Si", 0.1659, 0.3343, 0.6027], ["Si", 0.3353, 0.6697, 0.6039], ["Si", 0.3354, 0.175, 0.6038], ["Si", 0.5012, 0.5074, 0.6009], ["Si", 0.667, 0.8364, 0.6011], ["Si", 0.5012, 0.9998, 0.6027], ["Si", 0.6655, 0.331, 0.6011], ["Si", 0.8272, 0.6654, 0.603], ["Si", 0.8354, 0.1659, 0.6011], ["C", 0.1669, 0.6692, 0.5909], ["C", 0.3308, 0.0011, 0.5925], ["C", 0.1661, 0.166, 0.5895], ["C", 0.3316, 0.5025, 0.5886], ["C", 0.4986, 0.8342, 0.5883], ["C", 0.5012, 0.3369, 0.5885], ["C", 0.6666, 0.6704, 0.5878], ["C", 0.8343, 0.0008, 0.5875], ["C", 0.6666, 0.1657, 0.5883], ["C", 0.832, 0.4996, 0.5896], ["C", 0.9969, 0.8314, 0.589], ["C", 0.9998, 0.3355, 0.5894], ["Si", 0.1668, 0.6673, 0.5483], ["Si", 0.3321, 0.9997, 0.5484], ["Si", 0.1667, 0.1663, 0.5476], ["Si", 0.3327, 0.5009, 0.5473], ["Si", 0.4994, 0.8331, 0.5471], ["Si", 0.5001, 0.3339, 0.5471], ["Si", 0.6669, 0.6675, 0.5468], ["Si", 0.8337, 0.9999, 0.5466], ["Si", 0.6667, 0.1662, 0.5469], ["Si", 0.8332, 0.4999, 0.5477], ["Si", 0.9995, 0.8326, 0.5475], ["Si", 0.0001, 0.3341, 0.5476], ["C", 0.1667, 0.5, 0.5336], ["C", 0.3333, 0.8333, 0.5336], ["C", 0.1667, 1.0, 0.5336], ["C", 0.3333, 0.3333, 0.5336], ["C", 0.5, 0.6667, 0.5336], ["C", 0.5, 0.1667, 0.5336], ["C", 0.6667, 0.5, 0.5336], ["C", 0.8333, 0.8333, 0.5336], ["C", 0.6667, 1.0, 0.5336], ["C", 0.8333, 0.3333, 0.5336], ["C", 0.0, 0.6667, 0.5336], ["C", 0.0, 0.1667, 0.5336], ["Si", 0.1667, 0.5, 0.4919], ["Si", 0.3333, 0.8333, 0.4919], ["Si", 0.1667, 1.0, 0.4919], ["Si", 0.3333, 0.3333, 0.4919], ["Si", 0.5, 0.6667, 0.4919], ["Si", 0.5, 0.1667, 0.4919], ["Si", 0.6667, 0.5, 0.4919], ["Si", 0.8333, 0.8333, 0.4919], ["Si", 0.6667, 1.0, 0.4919], ["Si", 0.8333, 0.3333, 0.4919], ["Si", 0.0, 0.6667, 0.4919], ["Si", 0.0, 0.1667, 0.4919], ["C", 0.1667, 0.6667, 0.478], ["C", 0.3333, 0.0, 0.478], ["C", 0.1667, 0.1667, 0.478], ["C", 0.3333, 0.5, 0.478], ["C", 0.5, 0.8333, 0.478], ["C", 0.5, 0.3333, 0.478], ["C", 0.6667, 0.6667, 0.478], ["C", 0.8333, 0.0, 0.478], ["C", 0.6667, 0.1667, 0.478], ["C", 0.8333, 0.5, 0.478], ["C", 0.0, 0.8333, 0.478], ["C", 0.0, 0.3333, 0.478], ["Si", 0.1667, 0.6667, 0.4365], ["Si", 0.3333, 0.0, 0.4365], ["Si", 0.1667, 0.1667, 0.4365], ["Si", 0.3333, 0.5, 0.4365], ["Si", 0.5, 0.8333, 0.4365], ["Si", 0.5, 0.3333, 0.4365], ["Si", 0.6667, 0.6667, 0.4365], ["Si", 0.8333, 0.0, 0.4365], ["Si", 0.6667, 0.1667, 0.4365], ["Si", 0.8333, 0.5, 0.4365], ["Si", 0.0, 0.8333, 0.4365], ["Si", 0.0, 0.3333, 0.4365], ["C", 1.0, 0.5, 0.4228], ["C", 0.1667, 0.8333, 0.4228], ["C", 0.0, 0.0, 0.4228], ["C", 0.1667, 0.3333, 0.4228], ["C", 0.3333, 0.6667, 0.4228], ["C", 0.3333, 0.1667, 0.4228], ["C", 0.5, 0.5, 0.4228], ["C", 0.6667, 0.8333, 0.4228], ["C", 0.5, 1.0, 0.4228], ["C", 0.6667, 0.3333, 0.4228], ["C", 0.8333, 0.6667, 0.4228], ["C", 0.8333, 0.1667, 0.4228], ["Si", 1.0, 0.5, 0.3812], ["Si", 0.1667, 0.8333, 0.3812], ["Si", 0.0, 0.0, 0.3812], ["Si", 0.1667, 0.3333, 0.3812], ["Si", 0.3333, 0.6667, 0.3812], ["Si", 0.3333, 0.1667, 0.3812], ["Si", 0.5, 0.5, 0.3812], ["Si", 0.6667, 0.8333, 0.3812], ["Si", 0.5, 1.0, 0.3812], ["Si", 0.6667, 0.3333, 0.3812], ["Si", 0.8333, 0.6667, 0.3812], ["Si", 0.8333, 0.1667, 0.3812], ["C", 0.1667, 0.6667, 0.3673], ["C", 0.3333, 0.0, 0.3673], ["C", 0.1667, 0.1667, 0.3673], ["C", 0.3333, 0.5, 0.3673], ["C", 0.5, 0.8333, 0.3673], ["C", 0.5, 0.3333, 0.3673], ["C", 0.6667, 0.6667, 0.3673], ["C", 0.8333, 0.0, 0.3673], ["C", 0.6667, 0.1667, 0.3673], ["C", 0.8333, 0.5, 0.3673], ["C", 0.0, 0.8333, 0.3673], ["C", 0.0, 0.3333, 0.3673], ["H", 0.1667, 0.6667, 0.3438], ["H", 0.3333, 0.0, 0.3438], ["H", 0.1667, 0.1667, 0.3438], ["H", 0.3333, 0.5, 0.3438], ["H", 0.5, 0.8333, 0.3438], ["H", 0.5, 0.3333, 0.3438], ["H", 0.6667, 0.6667, 0.3438], ["H", 0.8333, 0.0, 0.3438], ["H", 0.6667, 0.1667, 0.3438], ["H", 0.8333, 0.5, 0.3438], ["H", 0.0, 0.8333, 0.3438], ["H", 0.0, 0.3333, 0.3438], ["Si", 0.9997, 0.4996, 0.0007], ["Si", 0.1726, 0.8319, 0.9992], ["Si", 0.0033, 0.9998, 0.9976], ["Si", 0.1671, 0.3329, 0.0013], ["Si", 0.3322, 0.6637, 0.9993], ["Si", 0.3336, 0.1656, 0.0013], ["Si", 0.5037, 0.5037, 0.9986], ["Si", 0.6687, 0.8309, 0.0007], ["Si", 0.4974, 0.9979, 0.002], ["Si", 0.668, 0.331, 0.0002], ["Si", 0.8327, 0.6643, 0.0007], ["Si", 0.8211, 0.1556, 0.9974], ["C", 0.1669, 0.6645, 0.0142], ["C", 0.3325, 0.9991, 0.0149], ["C", 0.1661, 0.1651, 0.0143], ["C", 0.3346, 0.4992, 0.0136], ["C", 0.5006, 0.8312, 0.0134], ["C", 0.5014, 0.3341, 0.0128], ["C", 0.6689, 0.6669, 0.0147], ["C", 0.8358, 0.9993, 0.0124], ["C", 0.6655, 0.1642, 0.0146], ["C", 0.8331, 0.4986, 0.0141], ["C", 0.0026, 0.8327, 0.0119], ["C", 0.9943, 0.3277, 0.0118], ["Si", 0.1667, 0.6664, 0.0553], ["Si", 0.3329, 0.9997, 0.0558], ["Si", 0.1662, 0.1659, 0.0555], ["Si", 0.334, 0.5001, 0.0551], ["Si", 0.5, 0.8325, 0.0552], ["Si", 0.5002, 0.3338, 0.0549], ["Si", 0.6669, 0.6667, 0.0556], ["Si", 0.8344, 0.0005, 0.0547], ["Si", 0.6669, 0.1664, 0.0556], ["Si", 0.8331, 0.4998, 0.0555], ["Si", 0.0006, 0.8336, 0.0545], ["Si", 0.998, 0.3315, 0.0546], ["C", 0.1667, 0.5, 0.0691], ["C", 0.3333, 0.8333, 0.0691], ["C", 0.1667, 1.0, 0.0691], ["C", 0.3333, 0.3333, 0.0691], ["C", 0.5, 0.6667, 0.0691], ["C", 0.5, 0.1667, 0.0691], ["C", 0.6667, 0.5, 0.0691], ["C", 0.8333, 0.8333, 0.0691], ["C", 0.6667, 1.0, 0.0691], ["C", 0.8333, 0.3333, 0.0691], ["C", 0.0, 0.6667, 0.0691], ["C", 0.0, 0.1667, 0.0691], ["Si", 0.1667, 0.5, 0.1107], ["Si", 0.3333, 0.8333, 0.1107], ["Si", 0.1667, 1.0, 0.1107], ["Si", 0.3333, 0.3333, 0.1107], ["Si", 0.5, 0.6667, 0.1107], ["Si", 0.5, 0.1667, 0.1107], ["Si", 0.6667, 0.5, 0.1107], ["Si", 0.8333, 0.8333, 0.1107], ["Si", 0.6667, 1.0, 0.1107], ["Si", 0.8333, 0.3333, 0.1107], ["Si", 0.0, 0.6667, 0.1107], ["Si", 0.0, 0.1667, 0.1107], ["C", 0.1667, 0.6667, 0.1246], ["C", 0.3333, 0.0, 0.1246], ["C", 0.1667, 0.1667, 0.1246], ["C", 0.3333, 0.5, 0.1246], ["C", 0.5, 0.8333, 0.1246], ["C", 0.5, 0.3333, 0.1246], ["C", 0.6667, 0.6667, 0.1246], ["C", 0.8333, 0.0, 0.1246], ["C", 0.6667, 0.1667, 0.1246], ["C", 0.8333, 0.5, 0.1246], ["C", 0.0, 0.8333, 0.1246], ["C", 0.0, 0.3333, 0.1246], ["Si", 0.1667, 0.6667, 0.1661], ["Si", 0.3333, 0.0, 0.1661], ["Si", 0.1667, 0.1667, 0.1661], ["Si", 0.3333, 0.5, 0.1661], ["Si", 0.5, 0.8333, 0.1661], ["Si", 0.5, 0.3333, 0.1661], ["Si", 0.6667, 0.6667, 0.1661], ["Si", 0.8333, 0.0, 0.1661], ["Si", 0.6667, 0.1667, 0.1661], ["Si", 0.8333, 0.5, 0.1661], ["Si", 0.0, 0.8333, 0.1661], ["Si", 0.0, 0.3333, 0.1661], ["C", 1.0, 0.5, 0.1798], ["C", 0.1667, 0.8333, 0.1798], ["C", 0.0, 0.0, 0.1798], ["C", 0.1667, 0.3333, 0.1798], ["C", 0.3333, 0.6667, 0.1798], ["C", 0.3333, 0.1667, 0.1798], ["C", 0.5, 0.5, 0.1798], ["C", 0.6667, 0.8333, 0.1798], ["C", 0.5, 1.0, 0.1798], ["C", 0.6667, 0.3333, 0.1798], ["C", 0.8333, 0.6667, 0.1798], ["C", 0.8333, 0.1667, 0.1798], ["Si", 1.0, 0.5, 0.2215], ["Si", 0.1667, 0.8333, 0.2215], ["Si", 0.0, 0.0, 0.2215], ["Si", 0.1667, 0.3333, 0.2215], ["Si", 0.3333, 0.6667, 0.2215], ["Si", 0.3333, 0.1667, 0.2215], ["Si", 0.5, 0.5, 0.2215], ["Si", 0.6667, 0.8333, 0.2215], ["Si", 0.5, 1.0, 0.2215], ["Si", 0.6667, 0.3333, 0.2215], ["Si", 0.8333, 0.6667, 0.2215], ["Si", 0.8333, 0.1667, 0.2215], ["C", 0.1667, 0.6667, 0.2354], ["C", 0.3333, 0.0, 0.2354], ["C", 0.1667, 0.1667, 0.2354], ["C", 0.3333, 0.5, 0.2354], ["C", 0.5, 0.8333, 0.2354], ["C", 0.5, 0.3333, 0.2354], ["C", 0.6667, 0.6667, 0.2354], ["C", 0.8333, 0.0, 0.2354], ["C", 0.6667, 0.1667, 0.2354], ["C", 0.8333, 0.5, 0.2354], ["C", 0.0, 0.8333, 0.2354], ["C", 0.0, 0.3333, 0.2354], ["H", 0.1667, 0.6667, 0.2589], ["H", 0.3333, 0.0, 0.2589], ["H", 0.1667, 0.1667, 0.2589], ["H", 0.3333, 0.5, 0.2589], ["H", 0.5, 0.8333, 0.2589], ["H", 0.5, 0.3333, 0.2589], ["H", 0.6667, 0.6667, 0.2589], ["H", 0.8333, 0.0, 0.2589], ["H", 0.6667, 0.1667, 0.2589], ["H", 0.8333, 0.5, 0.2589], ["H", 0.0, 0.8333, 0.2589], ["H", 0.0, 0.3333, 0.2589], ["Ga", 0.3976, 0.3844, 0.8057], ["Be", 0.1976, 0.6233, 0.7318], ["O", 0.1644, 0.4721, 0.9176], ["Be", 0.3052, 0.246, 0.9027], ["Be", 0.8296, 0.9873, 0.6508], ["O", 0.8239, 0.9428, 0.779], ["O", 0.4621, 0.3522, 0.9125], ["O", 0.0987, 0.328, 0.8615], ["O", 0.1601, 0.6989, 0.7583], ["Ga", 0.4626, 0.9497, 0.8211], ["O", 0.3269, 0.6598, 0.9639], ["Ga", 0.3325, 0.6459, 0.6829], ["O", 0.7674, 0.1156, 0.9611], ["O", 0.088, 0.9518, 0.7947], ["O", 0.2801, 0.2303, 0.8696], ["Be", 0.5197, 0.3368, 0.7099], ["Ga", 0.1481, 0.8112, 0.8921], ["O", 0.7291, 0.191, 0.6947], ["Ga", 0.8162, 0.525, 0.8753], ["Ga", 0.3334, 0.1162, 0.8485], ["Ga", 0.0156, 0.4109, 0.8351], ["Ga", 0.1957, 0.0862, 0.7167], ["O", 0.8105, 0.9957, 0.6839], ["O", 0.9643, 0.7109, 0.8692], ["O", 0.9311, 0.9362, 0.897], ["O", 0.8165, 0.6537, 0.9641], ["O", 0.816, 0.6628, 0.6383], ["O", 0.8381, 0.1936, 0.7571], ["O", 0.8673, 0.2004, 0.825], ["Ga", 0.982, 0.8915, 0.8584], ["Be", 0.7051, 0.8416, 0.7576], ["O", 0.6021, 0.459, 0.8024], ["O", 0.612, 0.6814, 0.7661], ["Ga", 0.1872, 0.6457, 0.9392], ["Ga", 0.8979, 0.8322, 0.7941], ["Ga", 0.547, 0.5376, 0.8988], ["O", 0.1485, 0.4456, 0.7405], ["Ga", 0.6811, 0.1617, 0.6571], ["Be", 0.5215, 0.8476, 0.651], ["O", 0.8547, 0.5747, 0.6886], ["Ga", 0.872, 0.5409, 0.9415], ["O", 0.4077, 0.1779, 0.7105], ["O", 0.3148, 0.1544, 0.9649], ["O", 0.1642, 0.2041, 0.9207], ["Be", 0.5806, 0.3102, 0.9191], ["O", 0.4969, 0.0117, 0.966], ["O", 0.5417, 0.4014, 0.6786], ["O", 0.1024, 0.2184, 0.787], ["Ga", 0.7088, 0.2226, 0.8297], ["O", 0.0985, 0.9586, 0.6892], ["O", 0.1937, 0.9316, 0.8576], ["Ga", 0.2284, 0.5024, 0.8794], ["O", 0.1215, 0.8218, 0.6422], ["O", 0.17, 0.3159, 0.9656], ["O", 0.4705, 0.8209, 0.8472], ["O", 0.9997, 0.5053, 0.6399], ["Ga", 0.95, 0.3425, 0.7317], ["O", 0.8273, 0.1452, 0.6373], ["O", 0.681, 0.828, 0.9641], ["Be", 0.4915, 0.8554, 0.7207], ["O", 0.8954, 0.4742, 0.7386], ["Ga", 0.6462, 0.0608, 0.7552], ["O", 0.5219, 0.9967, 0.6394], ["Be", 0.1326, 0.1086, 0.8073], ["Be", 0.6914, 0.9576, 0.9453], ["Be", 0.5136, 0.295, 0.6537], ["O", 0.9765, 0.984, 0.6382], ["O", 0.7455, 0.4365, 0.9116], ["O", 0.3148, 0.7984, 0.9063], ["Be", 0.7683, 0.85, 0.9066], ["O", 0.3579, 0.2126, 0.6404], ["Be", 0.0615, 0.0125, 0.9204], ["O", 0.6967, 0.6903, 0.9172], ["O", 0.3093, 0.1914, 0.8127], ["O", 0.9821, 0.458, 0.7986], ["O", 0.2489, 0.0097, 0.7482], ["O", 0.6433, 0.522, 0.8653], ["Ga", 0.663, 0.5395, 0.7652], ["O", 0.515, 0.1228, 0.8437], ["Be", 0.0658, 0.9284, 0.658], ["O", 0.1909, 0.9783, 0.9155], ["O", 0.1742, 0.3353, 0.638], ["Ga", 0.6365, 0.6066, 0.8312], ["Be", 0.1268, 0.2025, 0.8584], ["Ga", 0.0285, 0.6367, 0.6685], ["Be", 0.67, 0.6701, 0.9519], ["Be", 0.1911, 0.3155, 0.7586], ["O", 0.3726, 0.6937, 0.7311], ["O", 0.6454, 0.3003, 0.638], ["O", 0.1654, 0.644, 0.6956], ["O", 0.1795, 0.2374, 0.7285], ["O", 0.6719, 0.707, 0.6972], ["O", 0.67, 0.8561, 0.6371], ["Ga", 0.7023, 0.6013, 0.6716], ["Be", 0.6852, 0.8545, 0.6977], ["O", 0.3059, 0.9026, 0.7976], ["O", 0.2029, 0.8363, 0.9637], ["O", 0.5066, 0.8283, 0.6858], ["O", 0.0391, 0.6514, 0.918], ["O", 0.9998, 0.2838, 0.6983], ["Ga", 0.413, 0.6164, 0.7635], ["Be", 0.156, 0.3424, 0.933], ["O", 0.3552, 0.4244, 0.7691], ["O", 0.6165, 0.0715, 0.7959], ["O", 0.2042, 0.5862, 0.8457], ["O", 0.6425, 0.4391, 0.7316], ["Be", 0.274, 0.7619, 0.7826], ["Be", 0.799, 0.4967, 0.7176], ["Be", 0.2183, 0.9582, 0.7796], ["O", 0.6583, 0.913, 0.9107], ["O", 0.001, 0.5104, 0.9644], ["Be", 0.3643, 0.6566, 0.8291], ["O", 0.3028, 0.4619, 0.6897], ["O", 0.6827, 0.3214, 0.9644], ["O", 0.3673, 0.7001, 0.7943], ["Be", 0.8534, 0.1505, 0.6922], ["O", 0.5282, 0.148, 0.9228], ["O", 0.6526, 0.904, 0.7343], ["Be", 0.1628, 0.3529, 0.7097], ["Ga", 0.342, 0.0119, 0.9421], ["Ga", 0.9071, 0.1408, 0.7903], ["O", 0.3662, 0.6983, 0.6401], ["Ga", 0.3423, 0.3869, 0.6572], ["Be", 0.3904, 0.0592, 0.7318], ["Ga", 0.4805, 0.8121, 0.8896], ["O", 0.5297, 0.5333, 0.9638], ["O", 0.4398, 0.5501, 0.8283], ["O", 0.4791, 0.9872, 0.7351], ["O", 0.0278, 0.022, 0.9611], ["Be", 0.6266, 0.1601, 0.9511], ["Ga", 0.9789, 0.5795, 0.7728], ["O", 0.8088, 0.7793, 0.8304], ["O", 0.8322, 0.3924, 0.8513], ["Be", 0.1778, 0.1732, 0.9555], ["O", 0.4285, 0.6114, 0.8882], ["O", 0.5037, 0.5205, 0.6365], ["O", 0.042, 0.0685, 0.8387], ["O", 0.8604, 0.6638, 0.7742]]}, "definitions": "The barrier for holes is the channel's valence edge less the insulator's, and that for electrons is the insulator's conduction edge less the channel's. By our own rule, the glass's valence edge passes over one filled level for every 20 anions, which in oxides usually puts it 0.2 to 0.7 eV under the highest, and with nitrogen can put it further. Its conduction edge passes over up to as many empty levels that are spread over fewer than ten atoms.", "run_times": ["r²SCAN and HSE06 on the channel's crystal (8 atoms): 8 s on 16 vCPUs (Intel Xeon).", "melt, quench and vibrations of the glass with PET-MAD, 6 runs (135 atoms): 3,420 to 3,479 s each on 4 vCPUs (AMD EPYC).", "r²SCAN relaxation of the glass in the DFT code, 6 runs (135 atoms): 154 to 451 s each on 16 vCPUs (AMD EPYC).", "levels of the glass in the DFT code, once with HSE06 and twice with dielectric-dependent PBE0, 6 runs (135 atoms): 289 to 646 s each on 16 vCPUs (AMD EPYC, Intel Xeon).", "melt and quench of the insulator on the channel with PET-MAD, 10 runs (306 atoms): 882 to 3,652 s each on 16 vCPUs (AMD EPYC, Intel Xeon).", "r²SCAN relaxation of the stack in the DFT code, 10 runs (402 atoms): 173 to 358 s each on 16 vCPUs (AMD EPYC, Intel Xeon)."]}